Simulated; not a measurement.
{"formula": "NaCa2PuF8", "space_group": "I4/mmm", "property": "band gap", "method": {"name": "HSE06, without phonons or spin–orbit coupling", "program": "dft", "known_error": "We have no test on such magnets, and in our tests on four magnetic dioxides of actinides HSE06 missed the measured gap by 0.3 eV on average."}, "notes": ["The least direct gap is taken within one spin.", "Spin–orbit coupling, which is left out, splits a partly filled f shell, and may change this gap markedly.", "Coordinates of k are in the reciprocal axes of the conventional cell.", "The remaining notes are on the crystal's structure and ground state.", "A partly filled 5f shell has several states in r²SCAN, and a calculation can end in one that is up to 0.1 eV per atom above the lowest, with another gap and another ranking of the magnetic orders.", "r²SCAN puts the filled 5f levels of plutonium too high and the empty ones too low, so the real gap may be much wider than r²SCAN's, as it was by 1.5 to 2 eV in our tests of three dioxides.", "r²SCAN can choose the wrong magnetic order, or give one to a crystal that really has none."], "caution": "The crystal's structure or ground state is in some doubt; see the notes after the results.", "structure": {"cell": {"a": 5.491, "c": 11.049}, "sites": [["Na", "2a", 0, 0, 0], ["Ca", "4d", 0, 0.5, 0.25], ["Pu", "2b", 0, 0, 0.5], ["F", "16m", 0.2461, 0.2461, 0.3721]], "relaxed_in": "r²SCAN", "starting_structure": "a calculated one, made by putting other elements into a structure from the Materials Project or the Crystallography Open Database and relaxing it with the learned potential PET-OMat"}, "values": {"band_gap_eV": 3.63, "gap_type": "indirect", "valence_top_at": "zone-boundary point k = (0, 0, 1)", "conduction_bottom_at": "zone-boundary point k = (0.5, 0.5, 0)", "least_direct_gap_eV": 3.68, "least_direct_gap_at": "zone-boundary point k = (0.5, 0.5, 0)", "band_gap_with_spin_orbit_eV": null}, "ground_state": {"method": "r²SCAN", "program": "dft", "energy_above_hull_meV_per_atom": 5, "band_gap_eV": 0.97, "band_gap_with_spin_orbit_eV": 0.83, "magnetic_order": "ferromagnetic", "kind_of_order_is_decided_in_this_method": false}, "notes_on_the_results": {"notes": ["Both edges belong to the majority spin.", "HSE06 with spin–orbit coupling isn't set up here for magnets. The change that the coupling makes in r²SCAN would leave a gap of 3.50 eV, but what it does to this partly filled shell there needn't hold in HSE06.", "The remaining notes are on the crystal's structure and ground state.", "The ground state's moments on plutonium are the spins alone, without the orbital moments that spin–orbit coupling brings. The real moments on plutonium, and their order, may be quite different, or they may vanish.", "The magnetic order is undecided, since the lowest states are too close to rank with confidence.", "A distortion to a lower symmetry strains the crystal by up to 0.5% and shifts atoms by up to 0.03 Å, which is averaged out in the structure that is given.", "A run with spin–orbit coupling can settle in several states, so it was started both afresh and from the saved density of a run without the coupling. The start from the density gives the values with the coupling, since it ended 172 meV per Pu atom below the fresh start, which had a gap of 0.14 eV. These starts can't rule out a still lower state. Each run that read the density was on the DFT code, and its time includes a repeat of the run that saved it."]}, "run_times": {"this_property": ["HSE06 single point with band energies, 2 runs (12 atoms, 45 k-points, bands at 5 k-points, spin-polarised): 2.8 to 2.9 min each on 16 vCPUs (Intel Xeon).", "PBEsol+U single point, 3 runs (12 atoms, 16 k-points, spin-polarised): 7 to 59 s each on 4 vCPUs (Intel Xeon), summing to 88 s.", "PBEsol+U search for the lowest filling of the orbitals (12 atoms, 16 k-points, spin-polarised, light settings): 44 s on 4 vCPUs (Intel Xeon).", "Together these used 99 vCPU-minutes."]}}